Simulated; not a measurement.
{"formula": "NiCoV4O12", "space_group": "P1", "property": "piezoelectric response", "method": {"name": "r²SCAN+U (U = 2.4 eV on Ni, 2.3 eV on Co and 1 eV on V), from the Berry phases and stresses of strained cells, the Born charges and the vibrations at Γ, at 0 K, with those charges from Berry phases, and with the electronic permittivity in HSE06, in its magnetic order", "program": "dft", "known_error": "In our tests of r²SCAN on three crystals like wurtzite, d₃₃ was 2 to 20% from the measured one, and a soft crystal's coefficients, or those whose electrons' and atoms' parts largely cancel, can be much further off; none of those tests was on a magnet."}, "notes": ["Perturbation theory here doesn't take r²SCAN with spin, so the electronic permittivity, on which k² and g rest in part, is HSE06's. In our tests HSE06's electronic permittivity was 5% below the measured one in MnO, and 7 to 25% below PBEsol+U's in four oxides.", "The coefficients are the independent ones of one domain, in Voigt's notation, with x along a and y in the plane of a and b. e is for a held strain, and d for a free crystal. Both change sign in the inverted crystal.", "The remaining notes are on the crystal's structure and ground state.", "In our tests on oxides, the gap in r²SCAN with a U missed measured ones by 0.5 eV on average, and was about as often too wide as too narrow.", "r²SCAN+U can choose the wrong magnetic order, or give one to a crystal that really has none.", "With a U, an order of the d orbitals can distort a crystal far more than it really does."], "caution": "Some of these results are doubtful; see the notes after them.", "structure": {"cell": {"a": 5.764, "b": 6.669, "c": 6.68, "alpha": 83.71, "beta": 74.64, "gamma": 74.41}, "sites": [["Ni", "1a", 0, 0, 0], ["Co", "1a", 0.4986, 0.1683, 0.8318], ["V", "1a", 0.008, 0.8795, 0.5273], ["V", "1a", 0.4943, 0.2857, 0.3044], ["V", "1a", 0.5063, 0.6967, 0.711], ["V", "1a", 0.9907, 0.4718, 0.1236], ["O", "1a", 0.0267, 0.9965, 0.2958], ["O", "1a", 0.1058, 0.2803, 0.9519], ["O", "1a", 0.1952, 0.4321, 0.2882], ["O", "1a", 0.3054, 0.7298, 0.5448], ["O", "1a", 0.384, 0.8893, 0.8814], ["O", "1a", 0.4777, 0.165, 0.5341], ["O", "1a", 0.5271, 0.4655, 0.8295], ["O", "1a", 0.6135, 0.1167, 0.1107], ["O", "1a", 0.6935, 0.4533, 0.2707], ["O", "1a", 0.8043, 0.7149, 0.5659], ["O", "1a", 0.8948, 0.0501, 0.7195], ["O", "1a", 0.9716, 0.7039, 0.0074]], "relaxed_in": "r²SCAN+U (U = 2.4 eV on Ni, 2.3 eV on Co and 1 eV on V)", "starting_structure": "a calculated one from the Materials Project"}, "values": {"largest_longitudinal_e_C_per_m2": 0.08, "largest_longitudinal_d_pC_per_N": 0.9, "largest_shear_d_pC_per_N": 1.7, "size_of_hydrostatic_d_pC_per_N": 0.5, "largest_longitudinal_g_mV_m_per_N": 10.4, "largest_thickness_coupling_k2_percent": 0.1, "largest_shear_thickness_coupling_k2_percent": 0.1, "largest_clamped_film_e31f_C_per_m2": 0.1, "largest_harvesting_figure_GPa": 0.14, "e_C_per_m2": {"e11": 0.04, "e12": 0.01, "e13": 0.02, "e14": 0.0, "e15": 0.03, "e16": -0.02, "e21": -0.04, "e22": -0.01, "e23": -0.04, "e24": 0.01, "e25": -0.05, "e26": -0.01, "e31": 0.01, "e32": 0.0, "e33": -0.01, "e34": 0.0, "e35": 0.01, "e36": 0.0}, "d_pC_per_N": {"d11": 0.3, "d12": 0.1, "d13": -0.1, "d14": 0.1, "d15": 1.0, "d16": -0.5, "d21": -0.3, "d22": 0.0, "d23": -0.2, "d24": 0.0, "d25": -1.5, "d26": -0.2, "d31": 0.1, "d32": 0.0, "d33": -0.1, "d34": -0.1, "d35": 0.4, "d36": 0.0}}, "ground_state": {"method": "r²SCAN+U", "program": "dft", "energy_above_hull_meV_per_atom": 0, "magnetic_order": "ferromagnetic", "kind_of_order_is_decided_in_this_method": false}, "notes_on_the_results": {"notes": ["Elastic constants, with the atoms free and no field: C₁₁ = 122, C₁₂ = 47.8, C₁₃ = 47.1, C₂₂ = 117, C₂₃ = 33.2, C₃₃ = 116, C₄₄ = 30.6, C₅₅ = 34.8 and C₆₆ = 35.0 GPa, among others.", "The longitudinal e is largest in size along (x, y, z) = (0.77, −0.40, 0.49), at +0.08 C/m². Of that, −0.02 comes from the electrons with the atoms held, and +0.10 from the atoms' shifts, to which the vibration at 268 cm⁻¹ (74% O and 23% V, by kinetic energy) gives +0.07.", "A plate's most nearly longitudinal thickness vibration has a coupling k² of up to 0.1%, with the plate's normal along (x, y, z) = (0.67, −0.52, 0.53). Along it, the static permittivity with the cell held is 9.4, and the stiffness against stretching is 109 GPa. A shear thickness vibration's k² is up to 0.1%, with the normal along (x, y, z) = (0.66, −0.74, 0.17). Its motion is along (x, y, z) = (0.39, 0.53, 0.75), with an e of 0.05 C/m² in size and a stiffness at zero field of 41.6 GPa. The static permittivity along that normal is 9.8.", "In a film that its substrate holds in the plane, the transverse coefficient e₃₁,f, which is the charge on its faces for a stretch in the plane, is up to 0.10 C/m² in size, with the film's normal along (x, y, z) = (−0.29, 0.93, 0.22). With that normal, e₃₁,f is −0.10 C/m² for a stretch along (x, y, z) = (0.67, 0.03, 0.74), against +0.01 for one across that. Of the −0.10, 0.00 comes from the electrons with the atoms held, and −0.10 from the atoms' shifts, to which the vibration at 268 cm⁻¹ (74% O and 23% V, by kinetic energy) gives −0.07. The harvesting figure e₃₁,f²/ε is up to 0.14 GPa, with the normal along (x, y, z) = (−0.20, 0.96, 0.17), where the film's relative permittivity is 8.0.", "In size, the largest longitudinal d is 0.9 pC/N, along (x, y, z) = (0.79, −0.36, 0.49). The largest voltage coefficient g of a plate with electrodes on its faces, which is d over the free crystal's permittivity, both along its normal, is 10.4 mV m/N, along (x, y, z) = (0.74, −0.38, 0.56). The largest shear coefficient of any cut is 1.7 pC/N in size, with the field along (x, y, z) = (−0.25, 0.96, −0.11), and the shear in the plane normal to the field. The hydrostatic coefficient, which is the polarisation that an equal pressure on all sides gives, is 0.5 pC/N in size.", "No total e here reaches 0.1 C/m², and two programs' values can differ by 0.02 C/m², so e and the figures that follow from it are rough.", "For comparison, the crystal was relaxed again and calculated wholly in PBEsol, with a U of 3.32 eV on Co, 6.2 eV on Ni and 2.4 eV on V. Its volume there is 0.1% larger. Its gap on the k-mesh is then 2.20 eV. That gives a largest longitudinal e of 0.07 C/m² and d of 0.7 pC/N. That relaxation, and any run in PBEsol with phonons or Berry phases, count in this record's times, but not in its values.", "The remaining notes are on the crystal's structure and ground state.", "The crystal's structure is within 0.1 Å of space group C2.", "The crystal's relaxation began in space group C2 with 18 atoms in the primitive cell, and didn't keep that symmetry.", "The magnetic order is undecided, since the lowest states are too close to rank with confidence.", "The gap depends on the order: in r²SCAN+U and on the same k-points, another state, with opposed spins and no net moment, has a gap that is 0.08 eV wider."]}, "run_times": {"this_property": ["r²SCAN+U finite-difference Γ-point phonons with their ground state (18 atoms, 72 k-points, spin-polarised): 20 min on 16 vCPUs (AMD EPYC).", "r²SCAN+U single point with Berry-phase polarisation, 122 runs (18 atoms, spin-polarised): from 72 s (80 k-points) to 11 min (5×5×5 k-mesh) on 4 vCPUs, summing to 5.3 h.", "HSE06 single point (18 atoms, 3×3×3 k-mesh, spin-polarised): 5.1 min on 16 vCPUs (AMD EPYC).", "HSE06 DFPT permittivity and Born charges with their ground state (18 atoms, 3×3×3 k-mesh, further k-points of its own for the field's response, spin-polarised): 5.2 min on 32 vCPUs (AMD EPYC).", "PBEsol+U single point, 4 runs (18 atoms, 36 k-points, spin-polarised): from 15 s (light settings) to 63 s on 4 vCPUs, summing to 2.0 min.", "PBEsol+U search for the lowest filling of the orbitals, 2 runs (18 atoms, 12 k-points, spin-polarised, light settings): 19 s to 2.0 min each on 4 vCPUs.", "PBEsol+U relaxation (18 atoms, 36 k-points, spin-polarised, 7 steps): 1.7 min on 4 vCPUs (Intel Xeon 6975P-C).", "PBEsol+U relaxation (18 atoms, 175 k-points, spin-polarised, 2 steps): 47 s on 16 vCPUs (AMD EPYC).", "PBEsol+U single point with band energies, 2 runs (18 atoms, 175 k-points, spin-polarised): 29 s (bands at 37 k-points) and 50 s (bands at 157 k-points) on 16 vCPUs (AMD EPYC).", "PBEsol+U single point with band energies (18 atoms, 175 k-points, bands at 15 k-points, spin-polarised): 2.4 min on 4 vCPUs (Intel Xeon 6975P-C).", "PBEsol+U DFPT Γ-point phonons, permittivity and Born charges with their ground state (18 atoms, 72 k-points, 288-point k-mesh for the field's response in a reduced basis, spin-polarised): 85 min on 16 vCPUs (Intel Xeon Platinum 8488C).", "PBEsol+U single point with Berry-phase polarisation, 7 runs (18 atoms, 80 k-points, spin-polarised): 14 to 25 s each on 16 vCPUs, summing to 2.3 min.", "PBEsol+U single point with Berry-phase polarisation, 6 runs (18 atoms, 80 k-points, spin-polarised): 43 to 75 s each on 4 vCPUs, summing to 5.7 min.", "Together these used 55 vCPU-hours."]}}